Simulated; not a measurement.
{"formula": "V9O21(PO4)", "space_group": "I-4", "property": "Bader charges", "method": {"name": "r²SCAN, with Bader's analysis of the density", "program": "our DFT code", "known_error": "In our tests on over 100 crystals, our DFT code's and VASP's mean charges of an element differed by 0.01 e in the median, and by about 0.3 e at most, in perchlorates, where our DFT code's match a calculation with all the electrons."}, "notes": ["Sites are numbered by element in the order of the structure's list, and are given only where an element's atoms differ by 0.05 e or more.", "A Bader charge is not an oxidation state: in a salt it's usually smaller, and in an alloy it also counts how the atoms share the space.", "Our own script averages the atoms' charges, and gives any maximum of the density on a bond between two like atoms of a non-metal or metalloid to those atoms."], "structure": {"cell": {"a": 14.941, "c": 3.56}, "sites": [["V", "2a", 0, 0, 0], ["V", "8g", 0.1138, 0.2119, 0.9853], ["V", "8g", 0.1138, 0.6663, 0.9817], ["P", "2c", 0, 0.5, 0.25], ["O", "2b", 0, 0, 0.5], ["O", "8g", 0.0192, 0.7156, 0.9837], ["O", "8g", 0.0476, 0.427, 0.478], ["O", "8g", 0.0536, 0.1149, 0.993], ["O", "8g", 0.1071, 0.2473, 0.4876], ["O", "8g", 0.1474, 0.6567, 0.5102], ["O", "8g", 0.1766, 0.782, 0.0184]], "relaxed_in": "r²SCAN", "starting_structure": "a calculated one from the Materials Project"}, "values": {"mean_charges_e": {"V": 2.36, "P": 3.9, "O": -1.01}, "charges_of_unlike_sites_e": {"V1": 2.44, "V2": 2.35, "V3": 2.36, "O1": -0.88, "O2": -0.78, "O3": -1.4, "O4": -0.92, "O5": -1.07, "O6": -1.03, "O7": -0.88}, "mean_basin_volumes_Å3": {"V": 6.5, "P": 2.7, "O": 13.2}}, "ground_state": {"method": "r²SCAN", "program": "our DFT code", "energy_above_hull_meV_per_atom": 57, "magnetic_order": "none"}, "notes_on_the_results": {"notes": ["The remaining notes are on the crystal's structure and ground state.", "At its size, the gap in r²SCAN is typically 20 to 40% too narrow, by our tests, and can be under half the real one."]}, "run_times": {"this_property": ["Our DFT code, r²SCAN single point with Bader charges (35 atoms, 96 k-points): 29 s on 16 vCPUs (AMD EPYC)."]}}